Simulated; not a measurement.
{"formula": "Sc4InSnN", "space_group": "Cmcm", "property": "orbital make-up of the electronic states", "method": {"name": "r²SCAN, with Löwdin's projections of the states", "program": "our DFT code", "known_error": "In our tests on 61 crystals, our DFT code and VASP agreed within 0.05 eV on a centre and 1 point on a share nine times in ten, but another choice of orbitals often changes a share by 10 to 60% of itself, and typically moves a centre by 0.1 eV, or by 0.3 for an early metal's d and 0.7 for a metal's p."}, "notes": ["Our DFT code projects the states on free atoms' orbitals, made orthogonal by Löwdin's method, and our own script averages over energy, so counts and shares are approximate.", "A shell's centre is the mean energy of the middle 80% of its filled states, over all its element's atoms, and its marks are the means around their 10% and 90% points. Its count includes its share of the bonds, so a formally empty shell has one too.", "What a shell has below the lowest energy that is counted, as in the 2s bands of N, O and F, is left out, so its count can be short.", "Energies are from the Fermi level, and states are counted down to −12 eV, or −17 for In 5s and Sn 5s. A shell may have gaps between its marks, so its centre is a mean and needn't be a level. Weight in a distant band can pull a mark far out, and the centre too.", "Densities of states are of both spins, and are converged to about 5%, except beside narrow peaks and in dips. Those at the Fermi level are averaged over about 0.1 eV, so beside a steep edge they take in its tail.", "The rest of the states lies in shells that aren't named, such as most elements' outer s, or in no orbital, as between the atoms. Most metals' empty p shells aren't projected on, so their neighbours' counts and shares take in part of that weight.", "The d shell of Sc is wide enough to take in part of the neighbours' states, so its weight in the filled states and at the Fermi level can be too high.", "These states are calculated without spin–orbit coupling, which would split In 5p and Sn 5p."], "caution": "The crystal's structure or ground state is in some doubt; see the notes after the results.", "structure": {"cell": {"a": 6.184, "b": 15.023, "c": 6.184}, "sites": [["Sc", "4c", 0, 0.0954, 0.25], ["Sc", "4c", 0, 0.4052, 0.25], ["Sc", "8d", 0.25, 0.25, 0], ["In", "4c", 0, 0.6072, 0.25], ["Sn", "4c", 0, 0.8935, 0.25], ["N", "4c", 0, 0.2498, 0.25]], "relaxed_in": "r²SCAN", "starting_structure": "a calculated one from the Alexandria database"}, "values": {"filled_shells": {"Sc 3d": {"electrons_per_atom": 1.7, "centre_eV": -2.26, "lower_mark_eV": -5.4, "upper_mark_eV": -0.7}, "In 5s": {"electrons_per_atom": 1.3, "centre_eV": -5.86, "lower_mark_eV": -6.4, "upper_mark_eV": -3.5}, "In 5p": {"electrons_per_atom": 2.8, "centre_eV": -1.62, "lower_mark_eV": -3.8, "upper_mark_eV": -0.7}, "Sn 5s": {"electrons_per_atom": 1.4, "centre_eV": -7.79, "lower_mark_eV": -8.3, "upper_mark_eV": -5.2}, "Sn 5p": {"electrons_per_atom": 3.4, "centre_eV": -2.28, "lower_mark_eV": -3.9, "upper_mark_eV": -1.2}, "N 2p": {"electrons_per_atom": 4.2, "centre_eV": -4.51, "lower_mark_eV": -5.4, "upper_mark_eV": -3.3}}, "states_at_the_fermi_level_per_eV_per_atom": 0.1, "mean_states_per_eV_per_atom_in_ranges_from_the_fermi_level": {"−1.5 to 0 eV": 0.55, "−0.3 to 0 eV": 0.057, "0 to 0.3 eV": 0.63, "0 to 1.5 eV": 0.89}, "shares_at_the_fermi_level_percent": {"Sc 3d": 89, "In 5p": 5, "Sn 5p": 2, "the rest": 4}, "states_at_the_fermi_level_per_eV_per_atom_of_its_element": {"Sc 3d": 0.16, "In 5s": 0.002, "In 5p": 0.034, "Sn 5s": 0.001, "Sn 5p": 0.015, "N 2p": 0.002}}, "ground_state": {"method": "r²SCAN", "program": "our DFT code", "energy_above_hull_meV_per_atom": 40, "magnetic_order": "none"}, "notes_on_the_results": {"notes": ["Within 1.5 eV of the Fermi level the density of states, per eV and atom and averaged over about 0.1 eV, is highest (1.92) at the upper end of that range. Within 1.5 eV of the Fermi level it is lowest (0.055) at −0.15 eV.", "The remaining notes are on the crystal's structure and ground state.", "The ground state's bands, in r²SCAN, touch or overlap only slightly, and that functional can close a real gap."]}, "run_times": {"this_property": ["Our DFT code, r²SCAN single point with density of states (14 atoms, 6×6×6 k-mesh, 1,584-point k-mesh for the density of states): 42 s on 16 vCPUs (AMD EPYC)."]}}